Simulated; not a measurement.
{"formula": "Sb4O5F2", "space_group": "P2_1", "property": "orbital make-up of the electronic states", "method": {"name": "r²SCAN+rVV10, with Löwdin's projections of the states", "program": "our DFT code", "known_error": "In our tests on 61 crystals, our DFT code and VASP agreed within 0.05 eV on a centre and 1 point on a share nine times in ten, but another choice of orbitals often changes a share by 10 to 60% of itself, and typically moves a centre by 0.1 eV, or by 0.3 for an early metal's d and 0.7 for a metal's p."}, "notes": ["Our DFT code projects the states on free atoms' orbitals, made orthogonal by Löwdin's method, and our own script averages over energy, so counts and shares are approximate.", "A shell's centre is the mean energy of the middle 80% of its filled states, over all its element's atoms, and its marks are the means around their 10% and 90% points. Its count includes its share of the bonds, so a formally empty shell has one too.", "What a shell has below the lowest energy that is counted, as in the 2s bands of N, O and F, is left out, so its count can be short.", "Energies are from the valence-band top, and states are counted down to −12 eV, or −17 for Sb 5s. A shell may have gaps between its marks, so its centre is a mean and needn't be a level. Weight in a distant band can pull a mark far out, and the centre too.", "The shares of the highest filled and the lowest empty state are means over any states that are degenerate with them. Those within 0.3 eV can differ, since a flatter band nearby can outweigh that state.", "The rest of the states lies in shells that aren't named, such as most elements' outer s, or in no orbital, as between the atoms.", "These states are calculated without spin–orbit coupling, which would split Sb 5p.", "The remaining notes are on the crystal's structure and ground state.", "The gap in r²SCAN+rVV10 is typically 20 to 30% too narrow, by our tests."], "structure": {"cell": {"a": 10.853, "b": 5.337, "c": 13.802, "beta": 104.71}, "sites": [["Sb", "2a", 0.0717, 0.0138, 0.2037], ["Sb", "2a", 0.0796, 1, 0.9326], ["Sb", "2a", 0.1825, 0.6791, 0.6625], ["Sb", "2a", 0.2469, 0.5976, 0.4078], ["Sb", "2a", 0.309, 0.585, 0.1305], ["Sb", "2a", 0.3401, 0.1809, 0.8221], ["Sb", "2a", 0.3827, 0.0943, 0.5403], ["Sb", "2a", 0.4246, 0.0958, 0.2745], ["O", "2a", 0.033, 0.8038, 0.0802], ["O", "2a", 0.0778, 0.3063, 0.1184], ["O", "2a", 0.2651, 0.9132, 0.1978], ["O", "2a", 0.2608, 0.7367, 0.5481], ["O", "2a", 0.274, 0.3627, 0.6974], ["O", "2a", 0.3132, 0.4104, 0.2576], ["O", "2a", 0.3228, 0.8618, 0.751], ["O", "2a", 0.3475, 0.9214, 0.4051], ["O", "2a", 0.4085, 0.4142, 0.4628], ["O", "2a", 0.4824, 0.7301, 0.1898], ["F", "2a", 0.0752, 0.0874, 0.787], ["F", "2a", 0.1297, 0.6002, 0.8466], ["F", "2a", 0.1978, 0.2266, 0.4891], ["F", "2a", 0.4247, 0.2283, 0.128]], "relaxed_in": "r²SCAN+rVV10", "starting_structure": "a calculated one from the Alexandria database"}, "values": {"filled_shells": {"Sb 5s": {"electrons_per_atom": 1.6, "centre_eV": -6.18, "lower_mark_eV": -9.7, "upper_mark_eV": -0.8}, "Sb 5p": {"electrons_per_atom": 1.5, "centre_eV": -3.81, "lower_mark_eV": -6.0, "upper_mark_eV": -0.9}, "O 2p": {"electrons_per_atom": 5.0, "centre_eV": -3.39, "lower_mark_eV": -7.3, "upper_mark_eV": -1.2}, "F 2p": {"electrons_per_atom": 5.6, "centre_eV": -4.23, "lower_mark_eV": -6.2, "upper_mark_eV": -2.5}}, "shares_within_0.3_eV_of_the_valence_band_top_percent": {"O 2p": 52, "Sb 5s": 24, "Sb 5p": 18, "F 2p": 4, "the rest": 3}, "shares_within_0.3_eV_of_the_conduction_band_bottom_percent": {"Sb 5p": 69, "O 2p": 10, "F 2p": 2, "Sb 5s": 2, "the rest": 17}, "shares_of_the_highest_filled_state_percent": {"O 2p": 50, "Sb 5s": 25, "Sb 5p": 18, "F 2p": 4, "the rest": 2}, "shares_of_the_lowest_empty_state_percent": {"Sb 5p": 73, "O 2p": 5, "F 2p": 3, "Sb 5s": 1, "the rest": 18}}, "ground_state": {"method": "r²SCAN+rVV10", "program": "our DFT code", "energy_above_hull_meV_per_atom": 38, "magnetic_order": "none"}, "notes_on_the_results": {"notes": ["The remaining notes are on the crystal's structure and ground state.", "Another structure of this formula, one from the Materials Project in space group Pnma, whose strongest bonds, judged by their lengths, form chains, lies 9 meV per atom below the crystal."]}, "run_times": {"this_property": ["Our DFT code, r²SCAN+rVV10 single point with density of states (44 atoms, 45 k-points, 330-point k-mesh for the density of states): 13 min on 16 vCPUs (Intel Xeon)."]}}